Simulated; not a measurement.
{"formula": "YTi2Pt2", "space_group": "I4/mmm", "property": "optical response and colour of a metal", "method": {"name": "r²SCAN", "program": "dft", "known_error": "In our tests on 21 metals, its reflectance near 633 nm missed the measured one by 4 percentage points in the median, but by 19 to 28 in copper, TiN and AuAl₂, and in an earlier test by 38 in VN."}, "notes": ["The spectrum is that of independent particles, without local fields or spin–orbit coupling. The free electrons' damping isn't calculated, but taken as 0.1 eV. The transitions between bands are smeared by 0.1 eV, and their lifetimes, which would smooth peaks and dips, are left out.", "A reflectance is a flat surface's at normal incidence, and the colour is that of its mirror reflection in daylight. They and ε are means over polarisations. The film is free-standing and has that mean ε, and the sunlight is AM1.5G. The sphere is far smaller than the wavelength, and a value for a range is a mean over photon energy. The dip is the lowest clear local minimum from 390 to 750 nm, and its place is only rough.", "The lowest plasmon is taken as the first energy at which ε₁ rises through zero with an ε₂ under 2, or under 5 if that zero is sharp. The strongest peak of energy loss can lie far higher. Over 8 eV ε₁ often grazes zero, so the plasmon can be many eV wide, and another zero could have counted. Its energy hasn't been tested against measurement."], "values": {"unscreened_plasma_energy_of_free_electrons_eV": 3.85, "polarisation_of_plasmon_and_onset": "none, as they are those of the mean ε", "lowest_plasmon_eV": 12.37, "interband_onset_eV": null, "reflectance_percent": {"450 nm": 44, "550 nm": 50, "633 nm": 50, "650 nm": 49}, "permittivity_at_633_nm": {"ε1": 3.0, "ε2": 20}, "dip_in_reflectance": {"wavelength_nm": 700, "reflectance_percent": 47}, "interband_ε2": {"0.5 eV": 29, "0.75 eV": 32, "1 eV": 24, "1.25 eV": 23, "1.5 eV": 19, "2 eV": 20, "3 eV": 9.0, "5 eV": 11}, "colour_CIELAB": {"L*": 76, "a*": -1, "b*": 6, "C*": 6}, "sunlight_absorbed_by_an_opaque_piece_percent": 48, "daylight_through_a_10_nm_film_percent": 28, "width_of_hyperbolic_range_eV": 0.0, "absorption_of_a_small_sphere_in_water_um2_per_um3": {"400 to 700 nm": 18, "700 to 1350 nm": 6.8}, "mean_interband_ε2_from_800_to_2500_nm": 25}, "structure": {"cell": {"a": 4.328, "c": 10.568}, "sites": [["Y", "2a", 0, 0, 0], ["Ti", "4d", 0, 0.5, 0.25], ["Pt", "4e", 0, 0, 0.3761]], "relaxed_in": "r²SCAN", "starting_structure": "a calculated one from the Alexandria database"}, "ground_state": {"method": "r²SCAN", "program": "dft", "energy_above_hull_meV_per_atom": 53, "magnetic_order": "none"}, "notes_on_the_results": {"notes": ["The free electrons' plasma energy is 3.85 eV (3.9 across c and 3.8 along c). The mean ε₁ first rises through zero at 1.05 eV, but with an ε₂ of 24 that is too damped to count as a plasmon. The lowest zero that is sharp, or has little loss, is the plasmon at 12.37 eV.", "Up to 8 eV, the mean ε₂ of the transitions between bands has a local peak of 14 at 4.3 eV. It is already over 1 at 0.3 eV, the lowest energy that is looked at, so no onset is given. A clear window, in which it stays under 1 just above the plasmon, is looked for only where the plasmon lies under 5 eV.", "At 633 nm, by axis, ε is 4.1 + 15i across c and 0.61 + 30i along c. Depending on the polarisation, it reflects 46% across c and 60% along c, a contrast of 14 points.", "Between 0.5 and 5 eV, a small sphere of it in water absorbs with its most prominent peak at 2.96 eV, where its cross-section for each volume is 28 μm² per μm³ and ε is 0.59 + 8.3i for the polarisation that absorbs most. By 5 eV that cross-section has risen further, to 42. The sphere's plasmon needs ε₁ near −3.5 and a small ε₂.", "From 1.97 eV to 2.87 eV, ε₁ is negative for one polarisation and positive for another, and that is the widest of several such stretches. But to count as hyperbolic it has to be larger in size than ε₂ in both, and no such range is 0.05 eV wide. Within that stretch it comes nearest at 2.07 eV, where ε is 3.2 + 15i across c and −5.7 + 27i along c."]}, "run_times": {"this_property": ["r²SCAN single point with independent-particle optics (5 atoms, 576 k-points, 92 bands, k·p interpolation between the k-points): 58 s on 4 vCPUs (AMD EPYC)."]}}